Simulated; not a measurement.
{"formula": "YRh4Zn3", "space_group": "P4/mmm", "property": "optical response and colour of a metal", "method": {"name": "r²SCAN", "program": "dft", "known_error": "In our tests on 21 metals, its reflectance near 633 nm missed the measured one by 4 percentage points in the median, but by 19 to 28 in copper, TiN and AuAl₂, and in an earlier test by 38 in VN."}, "notes": ["The spectrum is that of independent particles, without local fields or spin–orbit coupling. The free electrons' damping isn't calculated, but taken as 0.1 eV. The transitions between bands are smeared by 0.1 eV, and their lifetimes, which would smooth peaks and dips, are left out.", "A reflectance is a flat surface's at normal incidence, and the colour is that of its mirror reflection in daylight. They and ε are means over polarisations. The film is free-standing and has that mean ε, and the sunlight is AM1.5G. The sphere is far smaller than the wavelength, and a value for a range is a mean over photon energy. The dip is the lowest clear local minimum from 390 to 750 nm, and its place is only rough.", "The lowest plasmon is taken as the first energy at which ε₁ rises through zero with an ε₂ under 2, or under 5 if that zero is sharp. The strongest peak of energy loss can lie far higher. Over 8 eV ε₁ often grazes zero, so the plasmon can be many eV wide, and another zero could have counted. Its energy hasn't been tested against measurement."], "values": {"unscreened_plasma_energy_of_free_electrons_eV": 4.87, "least_unscreened_plasma_energy_over_polarisations_eV": 4.67, "polarisation_of_plasmon_and_onset": "none, as they are those of the mean ε", "lowest_plasmon_eV": 13.05, "interband_onset_eV": null, "reflectance_percent": {"450 nm": 49, "550 nm": 51, "633 nm": 53, "650 nm": 53}, "permittivity_at_633_nm": {"ε1": 1.3, "ε2": 21}, "dip_in_reflectance": {"wavelength_nm": 740, "reflectance_percent": 47}, "interband_ε2": {"0.5 eV": 57, "0.75 eV": 37, "1 eV": 28, "1.25 eV": 18, "1.5 eV": 15, "2 eV": 20, "3 eV": 14, "5 eV": 7.0}, "colour_CIELAB": {"L*": 77, "a*": 0, "b*": 2, "C*": 2}, "sunlight_absorbed_by_an_opaque_piece_percent": 42, "daylight_through_a_10_nm_film_percent": 25, "width_of_hyperbolic_range_eV": 0.0, "absorption_of_a_small_sphere_in_water_um2_per_um3": {"400 to 700 nm": 15, "700 to 1350 nm": 7.1}, "mean_interband_ε2_from_800_to_2500_nm": 29}, "structure": {"cell": {"a": 4.35, "c": 6.271}, "sites": [["Y", "1a", 0, 0, 0], ["Rh", "4i", 0, 0.5, 0.2727], ["Zn", "1b", 0, 0, 0.5], ["Zn", "1c", 0.5, 0.5, 0], ["Zn", "1d", 0.5, 0.5, 0.5]], "relaxed_in": "r²SCAN", "starting_structure": "a calculated one from the Alexandria database"}, "ground_state": {"method": "r²SCAN", "program": "dft", "energy_above_hull_meV_per_atom": 26, "magnetic_order": "none"}, "notes_on_the_results": {"notes": ["The free electrons' plasma energy is 4.87 eV (5.0 across c and 4.7 along c). The mean ε₁ first rises through zero at 1.57 eV, but with an ε₂ of 15 that is too damped to count as a plasmon. The lowest zero that is sharp, or has little loss, is the plasmon at 13.05 eV.", "Up to 8 eV, the mean ε₂ of the transitions between bands has a local peak of 21 at 1.9 eV. It is already over 1 at 0.3 eV, the lowest energy that is looked at, so no onset is given. A clear window, in which it stays under 1 just above the plasmon, is looked for only where the plasmon lies under 5 eV.", "At 633 nm, depending on the polarisation, it reflects 55% across c and 49% along c, a contrast of 6 points.", "Between 0.5 and 5 eV, a small sphere of it in water absorbs with its most prominent peak at 1.48 eV, where its cross-section for each volume is 10 μm² per μm³ and ε is −0.17 + 13i for the polarisation that absorbs most. By 5 eV that cross-section has risen further, to 70. The sphere's plasmon needs ε₁ near −3.5 and a small ε₂.", "From 2.00 eV to 2.57 eV, ε₁ is negative for one polarisation and positive for another, and that is the widest of several such stretches. But to count as hyperbolic it has to be larger in size than ε₂ in both, and no such range is 0.05 eV wide. Within that stretch it comes nearest at 2.12 eV, where ε is −1.5 + 19i across c and 4.4 + 17i along c."]}, "run_times": {"this_property": ["r²SCAN single point with independent-particle optics (8 atoms, 490 k-points, 245-point k-mesh for the optics, 121 bands, k·p interpolation between the k-points): 88 s on 4 vCPUs (Intel Xeon)."]}}